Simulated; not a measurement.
{"formula": "Co3O4", "space_group": "Fd-3m", "property": "the elastic constants, and the bulk, shear and Young's moduli", "method": {"name": "small strains, starting from the crystal as relaxed in LAK", "program": "VASP 6.6.1", "run_in": "LAK", "as_run": ["VASP strained the relaxed crystal, in LAK."], "in_general": "The cell is strained slightly along each independent direction, its atoms are relaxed, and the elastic constants are read from the stresses, in the ground state's own method and magnetic order. The moduli are Hill's means for a dense polycrystal at 0 K. They say how a perfect crystal gives at first, and nothing of when it yields or breaks. Our DFT code, VASP or ABINIT gives the forces and stresses, and our own scripts fit the constants to them. Outside our DFT code they also relax the atoms, and they correct VASP's stress for its cutoff."}, "notes": ["VASP strained the relaxed crystal, in LAK."], "structure": {"origin_choice": 2, "cell": {"a": 8.16}, "sites": [["Co", "8a", 0.125, 0.125, 0.125], ["Co", "16d", 0.5, 0.5, 0.5], ["O", "32e", 0.2635, 0.2635, 0.2635]], "relaxed_in": "LAK", "starting_structure": "a measured one from the Crystallography Open Database"}, "values": {"bulk_modulus_in_GPa": 221, "shear_modulus_in_GPa": 91, "Young's_modulus_in_GPa": 241}, "notes_on_the_results": {"notes": ["Elastic constants in GPa (atoms relaxed under strains of about 1%, averaged over magnetic domains): C₁₁ = 302, C₁₂ = 180, C₄₄ = 120.", "A polycrystal, by Hill's mean: bulk modulus 221 GPa, shear modulus 91.2 GPa, Young's modulus 241 GPa, Poisson's ratio 0.32."]}, "run_times": {"this_calculation": ["The learned potential PET-OMat, finite-difference Hessian to precondition DFT's relaxation, 5 runs (28 atoms): 9 to 10 s each on 4 vCPUs (AMD EPYC), summing to 49 s.", "VASP, LAK relaxation in a fixed cell for the elastic constants, 4 runs (28 atoms, 64 k-points, spin-polarised): from 23 min (4 steps) to 34 min (9 steps) on 32 vCPUs, summing to 1.9 h.", "VASP, LAK relaxation in a fixed cell for the elastic constants (28 atoms, 64 k-points, spin-polarised, 3 steps): 17 min on 16 vCPUs (AMD EPYC).", "Together these used 65 vCPU-hours."]}}